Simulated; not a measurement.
{"film": "amorphous Ga–Zn oxide (Ga:Zn = 1:5)", "defect": "one added H", "series": "Added H atoms in amorphous Ga–Zn oxide (Ga:Zn = 1:5), from site to site", "method": "Plane-wave PAW DFT in our DFT code, at the one k-point (¼, ¼, ¼) and at the film's own fixed lattice. r²SCAN found the structures, with the middle of a smooth cutoff at 330 eV in the searches and then at 540 eV. HSE06, DD-PBE0 and HISS are single points at those structures, at 510 eV. DD-PBE0 has 1/ε∞ = 0.288 of exact exchange, by the film's calculated ε∞, and HISS is a double range-separated hybrid. An even number of electrons was relaxed without spin, and then tested for a lower magnetic state in r²SCAN, but in the hybrids only at saddles with a narrow gap. \"HSE06, relaxed\" is no single point, but has each structure converged again in HSE06. At each charge DFT relaxed starting structures about the site, and for a full shell that stayed there a learned potential proposed more. The lowest form at the site was taken, which needn't be the lowest in the cell. Where hops were searched, it then settled, step by step, into any lower minimum that it reaches with its electrons kept, either over less than 0.2 eV or, if that minimum is no hop away, by a way no higher than its lowest hop. Values are for the settled form unless they say otherwise. H was searched throughout one sphere, of radius 3.5 Å about an O, so its forms lie at different places. At +1 it's a hydroxyl. At −1 it was searched as H⁻ on metal, and separately as a hydroxyl beside two electrons that metals trap within 4.2 Å of the H, and a level takes the lower of those in each method unless it says otherwise. That second search mostly began by drawing two metals together as the O between them made way. It had no learned potential, hops or settling, so how fast its form arises is unknown, and charge 0 wasn't started from it. A hop moves an O or H by over 1.5 Å to another site, or changes what an H is bonded to. It keeps any trapped electrons at every minimum and saddle on its way, and in r²SCAN has a barrier back of at least 0.15 eV. Its barrier is r²SCAN's highest saddle over the start, with no zero-point energy or correction for images. Where it has several, those within 0.1 eV of that one were tested too, and some lower ones, as where its prefactor is large. Its rate adds the waiting time over any of them that lengthens the wait by a quarter or more in some method. An untested one may still be the slowest. A rate is along that one way, and counts no time in any minimum but the start. A hop's end may fall further. A single hop may be undone, so these aren't the activation energies of diffusion. Climbing-image nudged elastic bands (NEBs) ran towards the likeliest neighbouring minima. A saddle was sought at each hump, and any that converged was relaxed down both sides, until saddles, or NEBs with no hump, joined the two ends, or a few rounds had run. The lowest hops found are given, with each sort of end in turn. Rates are from harmonic transition-state theory with quantum modes and no thermal expansion, times Skodje and Truhlar's tunnelling factor for a parabolic barrier. A prefactor is one saddle's rate divided by exp(−barrier/kT), so it includes the zero-point energy, which the barrier leaves out. Every method's rate has r²SCAN's prefactor, in which any other mode within 15 cm⁻¹ of zero counts as 15. The modes are the whole cell's, at the lower cutoff. Structures and charges are r²SCAN's. In, Ga and Zn count as bonded to O within 2.65, 2.35 and 2.5 Å, and to H within 2.45, 2.2 and 2.25. A bond to O is broken or made if it passes that by 0.15 Å on both sides. Coordinates are in Å from the O, the vacant site, the H or the middle of two H.", "film's_making": "The film is modelled by 7 cubic, periodic and stoichiometric cells of 150 atoms, with no surface and no hydrogen of their own. A learned potential cooled each from a melt, at 30 K/ps from 1,900 to 700 K, at no pressure. Most compositions were cooled more slowly, but those like this one then tend to crystallise. 1 more of this film's cells was dropped for beginning to crystallise. r²SCAN relaxed the cells to zero pressure, though a cube keeps a shear stress of about 1 GPa, and aged them: it put a vacancy (neutral, and +2) or a proton at each O, or a hydride beside each metal atom, relaxed, undid that and relaxed again, and kept any form that was over 0.04 eV lower with no O–O or metal–metal bond. A wider search can still find lower ones. A sputtered or ALD film isn't made so, and its structure may differ.", "known_errors": "At 34 sites r²SCAN's search was repeated with twice the effort and another seed. Of their 50 lowest barriers, 37 stayed within 0.05 eV. The rest moved by a median of 24%, and three several-fold, mostly as the defect began in another form. At the full cutoff and with opposite finite differences, 12 hops' r²SCAN prefactors moved by 0.08 of a decade (root mean square; 20%), but the harmonic approximation itself wasn't tested. Converged again in cells eight times as large, in r²SCAN at the lower cutoff, 61 barriers moved by 0.10 eV (root mean square; 12% of their mean), and most where the defect rearranges the film widely. Nine more had saddles whose filled level lay over r²SCAN's conduction edge or within 0.3 eV of it, and at least four of those ionised. Even with their electrons kept at the defect, the nine fell by 25% on average (17% in HSE06 at those structures), and two by over 75%. At the same structures, 31 r²SCAN barriers differed in VASP by 0.05 eV (root mean square; 6%). Against the RPA at the same structures, 36 barriers of defects with H were on average 12% lower in r²SCAN, and 7 to 8% in HSE06 and DD-PBE0, while HISS's scattered by 12%. For 24 of bare vacancies, the root mean square difference was 5% in HSE06 and DD-PBE0, 10% in r²SCAN and 14% in HISS. ", "lab_check": "We found no measurement of single hops in a film, or of H⁻'s, so only H⁺'s long-range diffusion was tested. For H⁺ in crystalline In₂O₃, HSE06's diffusivity at 450 °C was 6 times the measured one, within our bar of 30 times, but its activation energy was 44% (0.21 eV) too high, which misses our bar of 25%. In amorphous InGaZnO₄, HSE06's diffusivity (a geometric mean of eight cells) was off from four measured ones by a factor of 12 (from the logarithms' root mean square), within the bar of 30, being about 12 times too low at 100 °C and 19 times too high at 400. Its activation energy was 54% (0.44 eV) over the slope through those four, which misses the bar of 25%, and the other methods' were 46 to 68% over. The search was widened after the first comparison, in which HSE06 had a factor of 14 and 61%. The four are from one study, by way of a later paper's figure, of films rich in H whose ratio we took to be 1:1:1, and don't lie on one line: deuterium's slope up to 200 °C is 0.89 eV, and H's from 300 °C is 1.29. In crystalline ZnO, where we set no bar as measured slopes disagree, HSE06's diffusivity at 300 °C was about 85 times two measured ones, which traps may lower. Models of films' anneals and transistors' drift that were built on like calculations have missed their tests against measurements.", "cell": {"atoms": "Ga12 Zn60 O78", "side_Å": 12.24, "film's_density_g/cm³": 5.27}, "site": "cell 6, site 91, an O that was chosen at random, apart from its cell's others", "charges": [{"charge": "+1", "start": {"hydrogen_is": "a hydroxyl", "hydrogen": [{"nearest_O_Å": 0.991, "next_O_Å": 1.77, "between_those_O_Å": 2.75, "nearest_O's_metals": "Zn at 1.92 Å (4 O), Zn at 1.95 Å (4 O)", "Bader_charge_e": 0.62}]}, "search": "16 relaxations at neighbouring places, 20 NEBs and 24 saddles", "hops": [{"hop": "the proton moves to another O", "saddles_on_the_way": 2, "H_moves_Å": [1.69], "film's_change": {"furthest_move": "O by 1.25 Å", "move_over_0.5_Å": "3 O and 2 Zn", "bonds_broken": "2 Zn–O", "bonds_made": "1 Ga–O and 6 Zn–O"}, "saddle": {"its_unstable_mode_moves_most": "H", "hydrogen": [{"nearest_O_Å": 1.099, "next_O_Å": 1.41, "between_those_O_Å": 2.47, "nearest_O's_metals": "Zn at 1.93 Å (4 O), Zn at 1.98 Å (4 O), Zn at 2.07 Å (4 O)", "Bader_charge_e": 0.62}], "atoms_within_3.5_Å_of_the_moving_H_xyz": "H 0.00 0.00 0.00; O 0.69 0.62 0.59; O -1.18 -0.65 -0.38; Zn -0.74 1.86 0.94; Zn 0.57 -0.63 2.13; Zn -0.41 -2.49 -0.59; O 1.44 -2.30 -0.14; Zn -1.60 -0.46 -2.29; Zn 2.28 1.76 -0.10; O -0.01 0.66 -2.81; O -1.62 2.30 -0.81; O -0.78 -2.11 1.95; Zn -2.39 -1.61 0.92; Ga -0.15 2.37 -2.12; O 1.17 3.06 -1.03; Zn -3.32 0.89 -0.22", "imaginary_wavenumber_cm⁻¹": 288}, "end": {"hydrogen_is": "a hydroxyl", "hydrogen": [{"nearest_O_Å": 0.992, "next_O_Å": 1.74, "between_those_O_Å": 2.71, "nearest_O's_metals": "Zn at 2.01 Å (5 O), Zn at 2.04 Å (4 O), Zn at 2.08 Å (4 O)", "Bader_charge_e": 0.62}]}, "end_over_the_start_eV": {"r²SCAN": 0.43, "HSE06": 0.43, "DD-PBE0": 0.44, "HISS": 0.53, "HSE06, relaxed": 0.43}, "barrier_eV": {"r²SCAN": 0.76, "HSE06": 0.78, "DD-PBE0": 0.81, "HISS": 0.97, "HSE06, relaxed": 0.78}, "barrier's_range_across_methods": {"eV": 0.21, "percent_of_their_mean": 25}, "zero-point_change_eV": -0.11, "rates": {"100 °C": {"prefactor_THz": 20.0, "log10_of_the_rate_per_second": {"r²SCAN": 3.0, "HSE06": 2.7, "DD-PBE0": 2.3, "HISS": 0.2, "HSE06, relaxed": 2.7}, "range_in_decades": 2.8, "H's_rate_over_D's": 2.3}, "250 °C": {"prefactor_THz": 8.2, "log10_of_the_rate_per_second": {"r²SCAN": 5.6, "HSE06": 5.4, "DD-PBE0": 5.1, "HISS": 3.6, "HSE06, relaxed": 5.4}, "range_in_decades": 2.0, "H's_rate_over_D's": 1.8}, "400 °C": {"prefactor_THz": 5.2, "log10_of_the_rate_per_second": {"r²SCAN": 7.0, "HSE06": 6.8, "DD-PBE0": 6.6, "HISS": 5.5, "HSE06, relaxed": 6.8}, "range_in_decades": 1.5, "H's_rate_over_D's": 1.6}}}, {"hop": "the proton moves to another O", "saddles_on_the_way": 2, "at_the_highest": "a rearrangement on the way", "H_moves_Å": [3.57], "film's_change": {"furthest_move": "Zn by 1.88 Å", "move_over_0.5_Å": "3 Zn and 1 O", "bonds_broken": "5 Zn–O", "bonds_made": "1 Ga–O and 5 Zn–O"}, "saddle": {"its_unstable_mode_moves_most": "Zn", "hydrogen": [{"nearest_O_Å": 1.003, "next_O_Å": 1.61, "between_those_O_Å": 2.55, "nearest_O's_metals": "Zn at 1.84 Å (3 O), Zn at 1.91 Å (4 O)", "Bader_charge_e": 0.62}], "moving_O's_metals": "Zn at 1.88 Å (4 O), Zn at 1.92 Å (4 O), Zn at 1.94 Å (4 O)", "atoms_within_3.5_Å_of_the_moving_O_xyz": "O 0.00 0.00 0.00; Zn -0.43 -1.07 1.49; Zn -1.70 0.81 -0.34; Zn 1.28 1.09 -0.97; Zn 2.26 0.04 1.39; O 1.37 -1.96 1.47; Zn -1.31 -2.49 -0.78; O -1.17 2.61 0.72; O -2.66 -0.91 -0.90; O 2.07 2.04 0.58; Zn 0.51 2.34 1.78; O 0.22 2.37 -2.00; O -0.22 -2.45 -2.27; O 1.37 0.87 2.93; O -1.83 -2.74 1.01", "imaginary_wavenumber_cm⁻¹": 87}, "end": {"hydrogen_is": "a hydroxyl", "hydrogen": [{"nearest_O_Å": 0.971, "next_O_Å": 2.23, "between_those_O_Å": 3.02, "nearest_O's_metals": "Zn at 2.02 Å (5 O), Zn at 2.06 Å (4 O), Zn at 2.11 Å (4 O)", "Bader_charge_e": 0.6}]}, "end_over_the_start_eV": {"r²SCAN": 0.23, "HSE06": 0.23, "DD-PBE0": 0.22, "HISS": 0.27, "HSE06, relaxed": 0.23}, "barrier_eV": {"r²SCAN": 1.13, "HSE06": 1.18, "DD-PBE0": 1.2, "HISS": 1.29, "HSE06, relaxed": 1.18}, "barrier's_range_across_methods": {"eV": 0.17, "percent_of_their_mean": 14}, "zero-point_change_eV": -0.02, "rates": {"100 °C": {"prefactor_THz": 8.7, "log10_of_the_rate_per_second": {"r²SCAN": -2.3, "HSE06": -3.0, "DD-PBE0": -3.3, "HISS": -4.5, "HSE06, relaxed": -3.0}, "range_in_decades": 2.3, "H's_rate_over_D's": 1.0}, "250 °C": {"prefactor_THz": 8.1, "log10_of_the_rate_per_second": {"r²SCAN": 2.1, "HSE06": 1.5, "DD-PBE0": 1.3, "HISS": 0.4, "HSE06, relaxed": 1.5}, "range_in_decades": 1.6, "H's_rate_over_D's": 1.0}, "400 °C": {"prefactor_THz": 7.7, "log10_of_the_rate_per_second": {"r²SCAN": 4.5, "HSE06": 4.0, "DD-PBE0": 3.9, "HISS": 3.2, "HSE06, relaxed": 4.0}, "range_in_decades": 1.3, "H's_rate_over_D's": 1.0}}}, {"hop": "the proton moves to another O", "saddles_on_the_way": 1, "H_moves_Å": [2.24], "film's_change": {"furthest_move": "O by 1.13 Å", "move_over_0.5_Å": "1 O and 1 Zn", "bonds_broken": "1 Zn–O", "bonds_made": "1 Ga–O"}, "saddle": {"its_unstable_mode_moves_most": "H", "hydrogen": [{"nearest_O_Å": 1.201, "next_O_Å": 1.24, "between_those_O_Å": 2.44, "nearest_O's_metals": "Zn at 2.00 Å (4 O), Zn at 2.02 Å (4 O), Zn at 2.06 Å (4 O)", "Bader_charge_e": 0.61}], "atoms_within_3.5_Å_of_the_moving_H_xyz": "H 0.00 0.00 0.00; O -0.77 -0.05 0.92; O 0.74 0.00 -0.99; Zn -0.73 -0.81 -1.83; Zn 0.38 1.55 1.53; Zn -0.03 -1.73 1.72; Zn -2.61 0.45 0.25; O 2.20 0.74 1.64; O -1.86 2.04 -0.68; O 1.58 -2.33 0.77; Ga 2.68 -0.85 0.81; O -0.84 -2.57 -1.19; Zn 2.20 -0.35 -2.16; O 0.95 3.02 0.47; Zn 1.12 -2.86 -1.15", "imaginary_wavenumber_cm⁻¹": 837}, "end": {"hydrogen_is": "a hydroxyl", "hydrogen": [{"nearest_O_Å": 0.995, "next_O_Å": 1.71, "between_those_O_Å": 2.69, "nearest_O's_metals": "Zn at 2.04 Å (4 O), Zn at 2.09 Å (4 O), Zn at 2.26 Å (4 O)", "Bader_charge_e": 0.59}]}, "end_over_the_start_eV": {"r²SCAN": 1.07, "HSE06": 1.09, "DD-PBE0": 1.09, "HISS": 1.12, "HSE06, relaxed": 1.09}, "barrier_eV": {"r²SCAN": 1.22, "HSE06": 1.25, "DD-PBE0": 1.26, "HISS": 1.31, "HSE06, relaxed": 1.25}, "barrier's_range_across_methods": {"eV": 0.08, "percent_of_their_mean": 7}, "zero-point_change_eV": -0.11, "rates": {"100 °C": {"prefactor_THz": 310.0, "log10_of_the_rate_per_second": {"r²SCAN": -2.1, "HSE06": -2.4, "DD-PBE0": -2.5, "HISS": -3.2, "HSE06, relaxed": -2.4}, "range_in_decades": 1.1, "H's_rate_over_D's": 3.6}, "250 °C": {"prefactor_THz": 110.0, "log10_of_the_rate_per_second": {"r²SCAN": 2.3, "HSE06": 2.0, "DD-PBE0": 1.9, "HISS": 1.4, "HSE06, relaxed": 2.0}, "range_in_decades": 0.8, "H's_rate_over_D's": 2.6}, "400 °C": {"prefactor_THz": 68.0, "log10_of_the_rate_per_second": {"r²SCAN": 4.7, "HSE06": 4.5, "DD-PBE0": 4.4, "HISS": 4.0, "HSE06, relaxed": 4.5}, "range_in_decades": 0.6, "H's_rate_over_D's": 2.1}}}]}, {"charge": "−1", "start": {"hydrogen_is": "H on metal", "hydrogen": [{"nearest_O_Å": 2.512, "its_metals": "Zn at 1.69 Å (3 O), Ga at 1.78 Å (4 O), Zn at 2.24 Å (4 O)", "Bader_charge_e": -0.47}]}, "search": "22 relaxations at neighbouring places, 18 NEBs and 19 saddles", "ionising": "It can give electrons to the conduction band, as it becomes a hydroxyl. In r²SCAN the lowest such way found has its top 1.27 eV over the start. That is only an upper bound, and has no rate, since the band lies well over its true edge at this k-point.", "hops": [{"hop": "H moves among the metals", "saddles_on_the_way": 1, "H_moves_Å": [1.76], "film's_change": {"furthest_move": "O by 1.72 Å", "move_over_0.5_Å": "3 O and 1 Zn", "bonds_broken": "2 Zn–O", "bonds_made": "2 Ga–O and 2 Zn–O"}, "saddle": {"its_unstable_mode_moves_most": "O", "hydrogen": [{"nearest_O_Å": 2.626, "its_metals": "Zn at 1.70 Å (3 O), Zn at 1.74 Å (3 O), Zn at 2.08 Å (4 O)", "Bader_charge_e": -0.45}], "moving_O's_metals": "Zn at 1.90 Å (4 O), Zn at 2.02 Å (4 O), Zn at 2.02 Å (5 O)", "atoms_within_3.5_Å_of_the_moving_O_xyz": "O 0.00 0.00 0.00; Zn 1.37 1.31 -0.11; Zn -1.84 0.50 0.66; Zn -0.44 -1.97 -0.10; O -1.82 -1.37 1.25; Ga 1.83 -1.03 1.55; H -1.75 1.63 -1.08; Zn -1.48 0.53 -2.40; O 1.42 -2.45 0.51; O 0.46 2.72 0.95; O 2.89 0.39 0.95; O 0.17 -0.38 -3.04; O 0.67 -0.87 3.01; Zn 2.05 0.02 -2.51; Zn -1.02 3.05 -0.48; O -1.60 1.15 2.62; O 2.00 1.91 -1.82; Zn -1.31 -0.86 3.02; O -0.05 -2.89 -1.80", "imaginary_wavenumber_cm⁻¹": 148}, "end": {"hydrogen_is": "H on metal", "hydrogen": [{"nearest_O_Å": 2.669, "its_metals": "Zn at 1.80 Å (3 O), Zn at 1.81 Å (4 O), Zn at 1.82 Å (3 O)", "Bader_charge_e": -0.46}]}, "end_over_the_start_eV": {"r²SCAN": 0.47, "HSE06": 0.51, "DD-PBE0": 0.53, "HISS": 0.64, "HSE06, relaxed": 0.51}, "barrier_eV": {"r²SCAN": 0.71, "HSE06": 0.75, "DD-PBE0": 0.77, "HISS": 0.87, "HSE06, relaxed": 0.75}, "barrier's_range_across_methods": {"eV": 0.16, "percent_of_their_mean": 21}, "zero-point_change_eV": -0.05, "rates": {"100 °C": {"prefactor_THz": 23.0, "log10_of_the_rate_per_second": {"r²SCAN": 3.8, "HSE06": 3.3, "DD-PBE0": 3.0, "HISS": 1.6, "HSE06, relaxed": 3.3}, "range_in_decades": 2.2, "H's_rate_over_D's": 1.1}, "250 °C": {"prefactor_THz": 18.0, "log10_of_the_rate_per_second": {"r²SCAN": 6.4, "HSE06": 6.1, "DD-PBE0": 5.9, "HISS": 4.9, "HSE06, relaxed": 6.1}, "range_in_decades": 1.5, "H's_rate_over_D's": 1.1}, "400 °C": {"prefactor_THz": 16.0, "log10_of_the_rate_per_second": {"r²SCAN": 7.9, "HSE06": 7.6, "DD-PBE0": 7.5, "HISS": 6.7, "HSE06, relaxed": 7.6}, "range_in_decades": 1.2, "H's_rate_over_D's": 1.1}}}, {"hop": "H moves among the metals", "saddles_on_the_way": 1, "H_moves_Å": [3.86], "film's_change": {"furthest_move": "Zn by 0.83 Å", "move_over_0.5_Å": "2 Zn and 1 O", "bonds_made": "1 Ga–O and 1 Zn–O"}, "saddle": {"its_unstable_mode_moves_most": "H", "hydrogen": [{"nearest_O_Å": 2.355, "its_metals": "Zn at 1.73 Å (4 O), Zn at 1.82 Å (3 O), Zn at 2.12 Å (4 O)", "Bader_charge_e": -0.46}], "atoms_within_3.5_Å_of_the_moving_H_xyz": "H 0.00 0.00 0.00; Zn 1.51 -0.55 0.64; Zn -1.06 -0.77 1.26; Zn 0.78 1.64 -1.09; O -2.29 -0.44 -0.29; O 0.46 -0.29 2.38; O 2.26 0.33 -0.93; O -0.11 0.51 -2.54; Ga -1.61 -0.43 -2.07; O -1.01 2.50 -0.72; Zn -2.45 1.56 0.22; O 1.75 -2.57 0.37; Zn 1.77 -0.14 -2.81; O -1.47 -2.64 1.70", "imaginary_wavenumber_cm⁻¹": 173}, "end": {"hydrogen_is": "H on metal", "hydrogen": [{"nearest_O_Å": 2.632, "its_metals": "Zn at 1.66 Å (4 O), Zn at 1.75 Å (4 O)", "Bader_charge_e": -0.44}]}, "end_over_the_start_eV": {"r²SCAN": 0.22, "HSE06": 0.25, "DD-PBE0": 0.26, "HISS": 0.31, "HSE06, relaxed": 0.19}, "barrier_eV": {"r²SCAN": 0.79, "HSE06": 0.81, "DD-PBE0": 0.83, "HISS": 0.92, "HSE06, relaxed": 0.81}, "barrier's_range_across_methods": {"eV": 0.13, "percent_of_their_mean": 16}, "zero-point_change_eV": -0.04, "rates": {"100 °C": {"prefactor_THz": 11.0, "log10_of_the_rate_per_second": {"r²SCAN": 2.4, "HSE06": 2.1, "DD-PBE0": 1.9, "HISS": 0.6, "HSE06, relaxed": 2.1}, "range_in_decades": 1.8, "H's_rate_over_D's": 1.3}, "250 °C": {"prefactor_THz": 9.2, "log10_of_the_rate_per_second": {"r²SCAN": 5.4, "HSE06": 5.1, "DD-PBE0": 5.0, "HISS": 4.1, "HSE06, relaxed": 5.1}, "range_in_decades": 1.3, "H's_rate_over_D's": 1.2}, "400 °C": {"prefactor_THz": 8.5, "log10_of_the_rate_per_second": {"r²SCAN": 7.0, "HSE06": 6.8, "DD-PBE0": 6.7, "HISS": 6.0, "HSE06, relaxed": 6.8}, "range_in_decades": 1.0, "H's_rate_over_D's": 1.2}}}]}], "note_on_the_runs": "A run of rough relaxations has up to four, with the time of all and the steps of the longest.", "run_times": ["rough r²SCAN relaxations of a search, in our DFT code, 10 runs (151 atoms): 168 to 1,876 s each on 4 vCPUs (AMD EPYC, Intel Xeon).", "rough r²SCAN bands, with their saddles and descents, in our DFT code, 27 runs (151 atoms): 352 to 4,557 s each on 8 vCPUs (AMD EPYC, Intel Xeon).", "rough r²SCAN bands, with their saddles and descents, in our DFT code, 11 runs (151 atoms): 180 to 3,622 s each on 4 vCPUs (AMD EPYC, Intel Xeon).", "r²SCAN saddle search and single point, in our DFT code, 6 runs (151 atoms): 200 to 466 s each on 8 vCPUs (AMD EPYC, Intel Xeon).", "single points in HSE06, DD-PBE0, HISS, with the search for lower states, in our DFT code, 10 runs (151 atoms): 36 to 79 s each on one H100.", "HSE06 saddle search and single point, in our DFT code, 5 runs (151 atoms): 21 to 32 s each on one H100.", "r²SCAN relaxation and single point, in our DFT code, 5 runs (151 atoms): 203 to 433 s each on 8 vCPUs (Intel Xeon).", "HSE06 relaxation and single point, in our DFT code, 5 runs (151 atoms): 20 to 34 s each on one H100.", "the whole cell's rough r²SCAN force constants, by finite differences, in our DFT code, 7 runs (151 atoms): 143 to 182 s each on one H100."]}